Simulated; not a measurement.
{"material": "amorphous La₀.₇Y₀.₃O₁.₂₉N₀.₁₄ on SiGe₃", "family": "amorphous insulators on silicon, germanium and other cubic channels", "design": {"channel": "SiGe3", "host": "La", "guest": "Y", "share": 0.3, "nitrogen": 0.1}, "what": "one cell of amorphous La₀.₇Y₀.₃O₁.₂₉N₀.₁₄", "formula": "La28Y12N6O51", "method": "Quenched from the melt with the learned potential PET-MAD, which also gave the vibrations, and relaxed with its cell in r²SCAN (our DFT code). The gap with vibrations is from one snapshot, so its difference from the gap at rest is noisy. A gap is at Γ. It passes over one filled level for every 20 anions, and up to as many empty ones that are spread over fewer than ten atoms. The optical permittivity is from r²SCAN in VASP.", "check_against_measurements": {"summary": "This method failed its check, against internal photoemission from one group on 12 channels and photoemission from seven groups on silicon. Between channels, a change in the insulator's conduction edge over the channel's valence edge was 0.68 eV off (root mean square), where 0.5 was allowed and predicting no change gives 0.70. A change of insulator was 0.69 eV off for electrons, against 0.64, and 0.87 for holes, against 0.92. Without silica, both were about twice as far off as predicting no change. Against internal photoemission, the conduction edges of insulators other than silica lay 0.5 eV too low on silicon, on average, and 0.5 eV too high on germanium. Barriers for holes were 0.7 eV too high on average, and Al₂O₃'s and HfO₂'s on silicon 0.9 to 2.3 eV too high. Nine of the alloy channels weren't compared, SiGe among them. The channel's gap, which the barrier for electrons subtracts, is unchecked, as are the density, the permittivity and the bonds.", "properties": {}}, "caveats": ["By our own rule, a cell is partly crystallised if its cations' strongest Bragg peak is over half a perfect crystal's. Glassy ones have 0.15 to 0.4 of it, and some lie between.", "The hybrid's gaps of these glasses can miss those of real films by about 2 eV either way. Silica's is 9.9 eV against a measured 8.9 (Afanas'ev and Stesmans, 2000)."], "quench_ps": 13.8, "partly_crystallised": false, "density_g_cm3": 5.708, "optical_permittivity_zz": 4.482, "gap_ev": {"r2scan": 2.369, "hse06": 3.12, "dielectric_dependent_pbe0": 3.656, "dielectric_dependent_pbe0_with_vibrations": 3.382}, "cations": {"La": {"anions_around": 6.036, "median_bond_angstrom": 2.457}, "Y": {"anions_around": 5.917, "median_bond_angstrom": 2.307}}, "largest_force_left_ev_angstrom": 0.026, "structure_from_learned_potential": {"lattice_angstrom": [[12.054, 0.0, 0.0], [0.0, 12.054, 0.0], [0.0, 0.0, 12.054]], "sites_fractional": [["O", 0.3221, 0.1176, 0.8741], ["Y", 0.31, 0.0349, 0.4047], ["N", 0.9806, 0.4281, 0.7141], ["O", 0.449, 0.8196, 0.0263], ["La", 0.5767, 0.1242, 0.5514], ["Y", 0.7493, 0.8576, 0.9599], ["N", 0.6544, 0.1952, 0.735], ["La", 0.2288, 0.7893, 0.653], ["O", 0.1878, 0.7579, 0.2919], ["O", 0.3845, 0.4468, 0.6583], ["La", 0.9666, 0.5468, 0.5561], ["O", 0.3561, 0.1943, 0.3266], ["Y", 0.0631, 0.2933, 0.5952], ["O", 0.6692, 0.9636, 0.6115], ["O", 0.6094, 0.4153, 0.2783], ["La", 0.5402, 0.3561, 0.7394], ["La", 0.9266, 0.7035, 0.1169], ["La", 0.0898, 0.9441, 0.114], ["O", 0.5818, 0.2914, 0.0256], ["La", 0.5023, 0.7747, 0.448], ["O", 0.5747, 0.556, 0.0797], ["O", 0.3588, 0.6861, 0.8174], ["Y", 0.7031, 0.4317, 0.0435], ["La", 0.3395, 0.9303, 0.9098], ["N", 0.6922, 0.7823, 0.3783], ["O", 0.6314, 0.7487, 0.8764], ["O", 0.1194, 0.6577, 0.7819], ["O", 0.0733, 0.6198, 0.0345], ["O", 0.53, 0.3133, 0.5429], ["Y", 0.4959, 0.6573, 0.9546], ["Y", 0.5767, 0.8713, 0.7423], ["O", 0.7871, 0.4339, 0.8854], ["La", 0.9228, 0.1925, 0.0626], ["N", 0.702, 0.1897, 0.4005], ["N", 0.6017, 0.7239, 0.627], ["O", 0.1179, 0.1265, 0.0625], ["O", 0.7179, 0.0734, 0.1109], ["O", 0.349, 0.6791, 0.5443], ["O", 0.1696, 0.0136, 0.2837], ["Y", 0.2214, 0.6639, 0.9416], ["La", 0.2543, 0.0783, 0.6892], ["La", 0.9883, 0.8023, 0.8223], ["La", 0.6827, 0.3873, 0.46], ["O", 0.9704, 0.2029, 0.2649], ["O", 0.1651, 0.9167, 0.7905], ["O", 0.8594, 0.6798, 0.6281], ["Y", 0.4573, 0.6154, 0.6796], ["O", 0.1522, 0.4528, 0.5374], ["La", 0.7724, 0.923, 0.2713], ["La", 0.2068, 0.4788, 0.7257], ["O", 0.6515, 0.9843, 0.8741], ["O", 0.8195, 0.8666, 0.7691], ["O", 0.079, 0.5121, 0.2749], ["O", 0.401, 0.9163, 0.725], ["O", 0.3248, 0.4462, 0.3409], ["O", 0.4671, 0.659, 0.2898], ["O", 0.9543, 0.8628, 0.2361], ["La", 0.4328, 0.4537, 0.1875], ["La", 0.3365, 0.3182, 0.4838], ["O", 0.3819, 0.1232, 0.556], ["O", 0.5522, 0.5351, 0.8182], ["O", 0.9392, 0.8833, 0.9932], ["La", 0.6305, 0.2119, 0.2154], ["O", 0.7422, 0.7892, 0.132], ["O", 0.2055, 0.9438, 0.534], ["Y", 0.1626, 0.4789, 0.1166], ["O", 0.2147, 0.83, 0.028], ["La", 0.8074, 0.0517, 0.7284], ["Y", 0.8213, 0.3222, 0.7415], ["O", 0.1957, 0.4635, 0.9153], ["Y", 0.6592, 0.1522, 0.932], ["O", 0.8352, 0.1774, 0.8854], ["O", 0.7852, 0.3046, 0.1441], ["O", 0.0947, 0.7089, 0.5186], ["La", 0.2174, 0.596, 0.4006], ["O", 0.1539, 0.209, 0.4611], ["La", 0.9778, 0.4937, 0.908], ["O", 0.3268, 0.5972, 0.0804], ["La", 0.921, 0.4047, 0.252], ["O", 0.1896, 0.2671, 0.7226], ["O", 0.8868, 0.3802, 0.4533], ["O", 0.8777, 0.9496, 0.4533], ["O", 0.421, 0.9108, 0.3418], ["La", 0.8902, 0.1533, 0.4315], ["La", 0.1733, 0.2128, 0.2523], ["La", 0.3504, 0.7853, 0.1903], ["La", 0.6582, 0.6416, 0.2383], ["O", 0.7055, 0.4367, 0.655], ["La", 0.0684, 0.8684, 0.4033], ["O", 0.2773, 0.3335, 0.116], ["O", 0.8152, 0.5468, 0.1602], ["O", 0.9135, 0.1883, 0.6285], ["Y", 0.7665, 0.8141, 0.5477], ["La", 0.213, 0.258, 0.9488], ["O", 0.8702, 0.6733, 0.9173], ["La", 0.7334, 0.6134, 0.7671], ["N", 0.0218, 0.3636, 0.0623]]}, "structure_after_r2scan": {"lattice_angstrom": [[12.12, -0.762, 0.194], [-0.762, 12.078, 0.233], [0.194, 0.233, 11.692]], "sites_fractional": [["O", 0.3302, 0.1688, 0.8273], ["Y", 0.3274, 0.0445, 0.3773], ["N", 0.9807, 0.4353, 0.7203], ["O", 0.4368, 0.8138, 0.9294], ["La", 0.5571, 0.1068, 0.5971], ["Y", 0.7701, 0.829, 0.9641], ["N", 0.6276, 0.189, 0.7736], ["La", 0.2566, 0.7968, 0.6321], ["O", 0.2354, 0.7956, 0.2882], ["O", 0.3651, 0.4195, 0.649], ["La", 0.9577, 0.5531, 0.5627], ["O", 0.3805, 0.2118, 0.2946], ["Y", 0.0469, 0.3099, 0.5775], ["O", 0.684, 0.9682, 0.6242], ["O", 0.5412, 0.4342, 0.3457], ["La", 0.4873, 0.3173, 0.7727], ["La", 0.94, 0.6793, 0.129], ["La", 0.1014, 0.9494, 0.099], ["O", 0.5679, 0.2594, 0.0611], ["La", 0.5166, 0.8099, 0.4474], ["O", 0.5626, 0.5219, 0.0867], ["O", 0.3619, 0.6446, 0.7909], ["Y", 0.7, 0.4137, 0.0668], ["La", 0.3557, 0.9801, 0.8685], ["N", 0.6906, 0.7786, 0.39], ["O", 0.6368, 0.718, 0.8972], ["O", 0.1354, 0.6763, 0.7693], ["O", 0.0932, 0.6416, 0.0188], ["O", 0.5342, 0.3079, 0.5776], ["Y", 0.4827, 0.6194, 0.948], ["Y", 0.5712, 0.846, 0.7736], ["O", 0.7784, 0.4288, 0.8976], ["La", 0.9034, 0.1898, 0.0906], ["N", 0.6754, 0.1772, 0.4295], ["N", 0.6094, 0.7212, 0.6434], ["O", 0.0877, 0.1343, 0.0637], ["O", 0.7246, 0.0546, 0.1455], ["O", 0.3623, 0.6727, 0.5327], ["O", 0.1757, 0.0312, 0.276], ["Y", 0.2469, 0.7099, 0.9258], ["La", 0.217, 0.1061, 0.6481], ["La", 0.9965, 0.7951, 0.8053], ["La", 0.6825, 0.3755, 0.4666], ["O", 0.9647, 0.2007, 0.2882], ["O", 0.1921, 0.9251, 0.7749], ["O", 0.8788, 0.6953, 0.6437], ["Y", 0.466, 0.5895, 0.6582], ["O", 0.1403, 0.4743, 0.5245], ["La", 0.7969, 0.9037, 0.2679], ["La", 0.2032, 0.4992, 0.7144], ["O", 0.6694, 0.9644, 0.8998], ["O", 0.8299, 0.8648, 0.7685], ["O", 0.0652, 0.5596, 0.2546], ["O", 0.4325, 0.9272, 0.6923], ["O", 0.2721, 0.4332, 0.2896], ["O", 0.4687, 0.7057, 0.2877], ["O", 0.9742, 0.8406, 0.2335], ["La", 0.4259, 0.3793, 0.1763], ["La", 0.3695, 0.3323, 0.4693], ["O", 0.3745, 0.1389, 0.5339], ["O", 0.5364, 0.5052, 0.8157], ["O", 0.9555, 0.8824, 0.982], ["La", 0.6039, 0.1526, 0.2474], ["O", 0.7552, 0.7646, 0.1416], ["O", 0.216, 0.9496, 0.517], ["Y", 0.176, 0.4924, 0.1092], ["O", 0.2501, 0.8775, 0.0206], ["La", 0.8093, 0.0481, 0.7572], ["Y", 0.8076, 0.324, 0.7496], ["O", 0.1824, 0.4611, 0.9076], ["Y", 0.653, 0.1351, 0.9547], ["O", 0.8254, 0.1866, 0.9054], ["O", 0.7644, 0.2928, 0.1829], ["O", 0.1129, 0.7108, 0.5067], ["La", 0.226, 0.6055, 0.3795], ["O", 0.1665, 0.2182, 0.4747], ["La", 0.9809, 0.4968, 0.912], ["O", 0.3279, 0.6233, 0.0649], ["La", 0.9238, 0.4059, 0.2645], ["O", 0.1415, 0.2581, 0.7229], ["O", 0.8985, 0.3695, 0.4647], ["O", 0.8942, 0.9425, 0.4526], ["O", 0.4695, 0.9665, 0.3141], ["La", 0.8558, 0.1367, 0.4488], ["La", 0.1598, 0.2226, 0.2571], ["La", 0.3797, 0.8156, 0.1668], ["La", 0.6339, 0.6255, 0.256], ["O", 0.7457, 0.4533, 0.6386], ["La", 0.0767, 0.8674, 0.4007], ["O", 0.2641, 0.3302, 0.0856], ["O", 0.7974, 0.5308, 0.1925], ["O", 0.8922, 0.1928, 0.6351], ["Y", 0.7735, 0.8181, 0.5696], ["La", 0.1776, 0.2645, 0.9248], ["O", 0.8727, 0.6671, 0.9208], ["La", 0.7307, 0.5984, 0.7762], ["N", 0.0093, 0.3737, 0.0791]]}, "run_times": ["r²SCAN and HSE06 on the channel's crystal in our DFT code (8 atoms): 227 s on 16 vCPUs (AMD EPYC).", "melt, quench and vibrations of the glass with PET-MAD, 6 runs (97 atoms): 717 to 2,381 s each on 4 vCPUs (AMD EPYC, Intel Xeon).", "r²SCAN relaxation of the glass in our DFT code, 6 runs (97 atoms): 294 to 892 s each on 16 vCPUs (AMD EPYC, Intel Xeon).", "levels of the glass in our DFT code, once with HSE06 and twice with dielectric-dependent PBE0, 6 runs (97 atoms): 298 to 905 s each on 16 vCPUs (AMD EPYC, Intel Xeon).", "melt and quench of the insulator on the channel with PET-MAD, 10 runs (215 atoms): 1,024 to 1,356 s each on 16 vCPUs (AMD EPYC).", "r²SCAN relaxation of the stack in our DFT code, 10 runs (215 atoms): 287 to 851 s each on 16 vCPUs (AMD EPYC, Intel Xeon)."]}